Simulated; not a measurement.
{"formula": "Cs2KGdF6", "space_group": "I4/m", "property": "effective masses", "method": {"name": "r²SCAN without spin–orbit coupling or phonons, as the bare bands' conductivity masses, averaged over each edge's carriers at 300 K", "program": "The DFT code and BoltzTraP2 26.3.1"}, "notes": ["A carrier's mass is the harmonic mean over directions.", "The distance to the next band is the least at one k-point, among the states within 0.1 eV of the edge.", "A density-of-states mass is that of one band with both spins which would hold as many carriers.", "Spin–orbit coupling on its heavy atoms can change the masses markedly.", "The moments are held in their order, which a real crystal may have lost at 300 K. Another order, even of nearly the same energy, can halve or double a heavy mass.", "Values are capped at 50 mₑ. A heavier mass is only rough, and the interpolation's noise can make it far too light.", "Coordinates of k are in the reciprocal axes of the conventional cell.", "The remaining notes are on the crystal's structure and ground state.", "The gap of a halide in r²SCAN is typically 25 to 35% too narrow, by our tests.", "r²SCAN can choose the wrong magnetic order, or give one to a crystal that really has none."], "caution": "Some of these results are doubtful; see the notes after them.", "structure": {"cell": {"a": 6.675, "c": 9.617}, "sites": [["Cs", "4d", 0, 0.5, 0.25], ["K", "2a", 0, 0, 0], ["Gd", "2b", 0, 0, 0.5], ["F", "4e", 0, 0, 0.2693], ["F", "8h", 0.2242, 0.3154, 0]], "relaxed_in": "r²SCAN", "starting_structure": "a calculated one from the Open Quantum Materials Database"}, "values": {"electron_mass_mₑ": "over 50", "electron_masses_by_direction_mₑ": {"in the ab plane": "over 50", "along c": "over 50"}, "electron_density_of_states_mass_mₑ": 31, "effective_density_of_conduction_states_at_300_K_per_cm3": 4.3e+21, "conduction_bottom_at": "zone-boundary point k = (0, 0, 1)", "distance_to_the_next_conduction_band_of_its_spin_eV": 0.15, "distance_to_the_conduction_bottom_of_the_other_spin_eV": 0.22, "hole_mass_mₑ": 23, "hole_masses_by_direction_mₑ": {"in the ab plane": 22, "along c": 25}, "hole_density_of_states_mass_mₑ": 25, "effective_density_of_valence_states_at_300_K_per_cm3": 3.1e+21, "valence_top_at": "Γ", "distance_to_the_next_valence_band_of_its_spin_eV": 0.0, "distance_to_the_valence_top_of_the_other_spin_eV": 0.86}, "ground_state": {"method": "r²SCAN", "program": "dft", "energy_above_hull_meV_per_atom": 0, "magnetic_order": "ferromagnetic", "kind_of_order_is_decided_in_this_method": false}, "notes_on_the_results": {"notes": ["Electrons, whose edge lies at the zone-boundary point k = (0, 0, 1): 8600 mₑ in the ab plane and 7500 along c, with a harmonic mean of 8200. Their density-of-states mass, that of one band with both spins which would hold as many carriers as all their valleys do, is 30.8 mₑ. At the edge's own wavevector, the next band of its spin lies 0.15 eV higher. Among the states within 0.1 eV of the edge, that vertical distance is no smaller. The other spin's edge lies about 0.22 eV higher.", "Three bands of one spin meet at the valence top, to within 5 meV.", "HSE06 puts the conduction bottom at Γ, so the electrons' masses may differ from these.", "The conduction bottom is probably gadolinium's empty 4f level, as it chiefly was in 161 of the 162 similar crystals with such heavy electrons whose edges we analysed. The electrons' masses then depend strongly on where that level falls, and in one repeat a second code's was nearly three times as heavy.", "A check of the slopes at some points suggests that the interpolation makes the holes about 8% too heavy.", "The remaining notes are on the crystal's structure and ground state.", "The crystal's relaxation began in space group P-1 with 10 atoms in the primitive cell, and ended within 0.03 Å of the higher symmetry of space group I4/m.", "The magnetic order is undecided, since the lowest states are too close to rank with confidence."], "on_the_method": {"known_error": "We have no test on magnets or on bands as narrow as its electrons' and holes', whose masses depend strongly on the functional, and whose real carriers often hop as small polarons."}}, "run_times": {"this_property": ["r²SCAN single point with band energies, 6 runs (10 atoms, 6×6×6 k-mesh, spin-polarised): from 20 s (bands at 1 k-point) to 44 s (bands at 303 k-points) on 16 vCPUs, summing to 3.1 min.", "BoltzTraP2, band interpolation and Boltzmann transport (10 atoms, 15 bands, 459 irreducible k-points): 18 s on 4 vCPUs (AMD EPYC).", "Together these used 51 vCPU-minutes."]}}